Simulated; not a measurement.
{"formula": "TaRu5", "space_group": "P-62m", "property": "Mössbauer parameters", "of": {"nucleus": "99Ru"}, "method": {"name": "r²SCAN", "program": "dft", "known_error": "In our tests its isomer shifts missed 11 measured ones by 0.06 mm/s on average, of a range of 1.9."}, "notes": ["The parameters are for atoms at rest. Velocities are for the γ ray of 89.4 keV. The coupling is eQVzz, for the excited level's tabulated quadrupole moment Q of +231 mb (Stone, IAEA, INDC(NDS)-0833, 2021). A site's number counts its element's sites in the structure's order.", "The isomer shift is against Ru metal, from the density at the nucleus by a straight line that is fitted to the measured shifts of 11 sites. Four of those are complex ions, which we calculated in salts of our own choice. We haven't compared this nucleus's calculated couplings with measured ones.", "Spin–orbit coupling is left out, which can move the gradients at and beside Ta. In our tests it moved some heavy elements' by next to nothing, and Bi's in Bi₂Se₃ by over half."], "values": {"sites": {"Ru1": {"isomer_shift_mm_per_s": 0.05, "quadrupole_coupling_mm_per_s": -0.14, "Vzz_1e21_V_per_m2": -1.85, "asymmetry": 0, "Vzz_axis": "along c"}, "Ru2": {"isomer_shift_mm_per_s": 0.0, "quadrupole_coupling_mm_per_s": -0.3, "Vzz_1e21_V_per_m2": -3.84, "asymmetry": 0.37, "Vzz_axis": "along c"}}, "mean_isomer_shift_mm_per_s": 0.02}, "structure": {"cell": {"a": 4.756, "c": 4.347}, "sites": [["Ta", "1a", 0, 0, 0], ["Ru", "2c", "1/3", "2/3", 0], ["Ru", "3g", 0.3466, 0, 0.5]], "relaxed_in": "r²SCAN", "starting_structure": "a calculated one from the Alexandria database"}, "ground_state": {"method": "r²SCAN", "program": "dft", "energy_above_hull_meV_per_atom": 75, "magnetic_order": "none"}, "notes_on_the_results": {"notes": ["By Löwdin's projections, Ru1's d orbitals hold 7.24 electrons, and dxy + dx²−y² − (dxz + dyz)/2 − dz² is +0.09, with z along the axis of Vzz; Ru2's d orbitals hold 7.23 electrons, and dxy + dx²−y² − (dxz + dyz)/2 − dz² is −0.08, with z along the axis of Vzz. These counts move charge from anions to cations, so they compare only between sites with like neighbours, and to about 0.03 electron. A positive imbalance makes Vzz more positive, but uneven p orbitals, which aren't counted, often outweigh it."]}, "run_times": {"this_property": ["r²SCAN single point with electric field gradients, 2 runs (6 atoms): 41 s (2,940 k-points) and 70 s (5,491 k-points) on 4 vCPUs (Intel Xeon).", "r²SCAN single point (6 atoms, 1,452 k-points): 15 s on 4 vCPUs (AMD EPYC).", "Together these used 8.4 vCPU-minutes."]}}